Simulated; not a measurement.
{"formula": "BiVO4", "space_group": "I4_1/a", "property": "point defect", "of": {"defect": "O vacancy"}, "method": {"name": "HSE06 supercell at one k-point, with the atoms held where r²SCAN left them after a search in PBEsol, and corrected for its size", "program": "VASP 6.6.1, with our DFT code for the band gap and the permittivities, and pydefect 0.10.1 for the correction", "known_error": "Seven anion vacancies' levels were 0.5 eV from measured ones on average."}, "notes": ["Only the nearest neighbours are listed, so longer bonds may be left out.", "In such a compound of Bi and V, HSE06's gap may be too wide as well as too narrow, and the levels' depths err with it.", "The remaining notes are on the crystal's structure and ground state.", "With spin–orbit coupling a gap in r²SCAN is usually too narrow, so it needn't be nearer the real one than the gap without."], "caution": "Some of these results are doubtful; see the notes after them.", "structure": {"origin_choice": 2, "cell": {"a": 5.121, "c": 11.621}, "sites": [["Bi", "4a", 0, 0.25, 0.125], ["V", "4b", 0, 0.25, 0.625], ["O", "16f", 0.1391, 0.0011, 0.7037]], "relaxed_in": "r²SCAN", "starting_structure": "a calculated one from the Materials Project"}, "values": {"host_band_gap_eV": 3.29, "stable_charges": [2, 1, 0], "further_charges_may_be_stable": true, "transition_levels": [{"charges": "+2/+1", "above_valence_band_eV": 2.2, "below_conduction_band_eV": 1.09}, {"charges": "+1/0", "above_valence_band_eV": null, "below_conduction_band_eV": null}]}, "ground_state": {"method": "r²SCAN", "program": "our DFT code", "energy_above_hull_meV_per_atom": 0, "magnetic_order": "none"}, "notes_on_the_results": {"notes": ["Charges from +2 to 0 were calculated, in a supercell of 60 atoms whose images lie 10.0 Å apart. There, at one mean-value k-point, away from Γ, VASP relaxed seven defect structures with PBEsol, and then, with r²SCAN, the best at each charge that the defect held. A relaxation stops, often at its first step in the second functional, once it is predicted to gain under 4 meV more in the first or 8 meV in the second, and that gain is counted. One that runs out of steps may have up to 50 meV left. The size correction (after Kumagai and Oba) uses a static permittivity of 67 to 90 by axis. Of two sites it is on the one that is lowest at a charge of +2, by 1.18 eV in PBEsol. Its other charges were started only there, and on another site its levels may differ.", "VASP then ran HSE06 on five of the defect's structures and on the perfect cell, with the atoms held. Those are the states that were stable in r²SCAN or might become so, and the hybrid hasn't tested any other charge. The valence-band top is the perfect cell's highest level, moved by r²SCAN's step from its k-point to the true top, and the gap of 3.3 eV is HSE06's by our DFT code. These values leave out spin–orbit coupling, which narrows the ground state's gap by 0.14 eV.", "As the Fermi level rises through the gap, the defect's charge goes from +2 to +1, then 0. (+2/+1) lies 2.20 eV above the valence-band top and 1.09 eV below the conduction-band bottom. (+1/0) isn't settled: at a charge of 0, a further electron may well be held like the one before it, but this method can't show by how much. It isn't known whether the defect can turn negative.", "Counting from the valence-band top, the study from r²SCAN's energies, in the same gap, has (+2/+1) at 2.50 eV; (+1/0) not settled.", "At a charge of +2, one O atom nearby moves 2.6 Å, into the empty site (so that the vacancy is then on that atom's site), and then has 1 V at 1.69 Å. At a charge of +1, with one unpaired electron and 85% of the atoms' spin on one V, one O atom nearby moves 2.7 Å, into the empty site (so that the vacancy is then on that atom's site), and then has 1 V at 1.71 Å.", "At a charge of +1, HSE06 leaves a force of 0.7 eV/Å, net of any in the perfect cell, on an atom, so that state might gain up to some tenths of an eV by relaxing.", "These further numbers aren't settled. By HSE06's own states, at +2, +1 and 0, (+1/0) lies 0.89 eV inside the conduction band.", "The remaining notes are on the crystal's structure and ground state.", "The crystal's relaxation began in space group C2/c with 12 atoms in the primitive cell, and ended within 0.03 Å of the higher symmetry of space group I4_1/a.", "Without spin–orbit coupling, a wide gap in r²SCAN of an oxide of Bi is typically within about 10% of the measured edge of absorption."]}, "run_times": {"this_property": ["Our DFT code, r²SCAN single point, 2 runs (12 atoms): 6 s (75 k-points) and 16 s (256 k-points) on 4 vCPUs (AMD EPYC).", "Our DFT code, r²SCAN single point with band energies (12 atoms, 75 k-points, bands at 125 k-points): 9 s on 16 vCPUs (AMD EPYC).", "Our DFT code, r²SCAN single point with band energies (12 atoms, 128 k-points, bands at 4 k-points): 12 s on 4 vCPUs (AMD EPYC).", "Our DFT code, HSE06 single point with band energies (12 atoms, 75 k-points, bands at 7 k-points): 92 s on 16 vCPUs (AMD EPYC).", "Our DFT code, r²SCAN DFPT Γ-point phonons, permittivity and Born charges with their ground state (12 atoms, 96 k-points, further k-points of its own for the field's response): 28 s on 16 vCPUs (AMD EPYC).", "Our DFT code, r²SCAN DFPT Γ-point phonons with their ground state (12 atoms, 384 k-points): 54 s on 16 vCPUs (AMD EPYC).", "pydefect, finite-size charge corrections, 13 runs: 2 to 3 s each on 4 vCPUs, summing to 29 s.", "Its runs, timed or not, include those on the perfect crystal, and the semilocal search for the defect's structures."]}}